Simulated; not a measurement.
{"formula": "KSnO(PO4)", "space_group": "Pna2_1", "property": "electric field gradients and quadrupole couplings", "method": {"name": "r²SCAN", "program": "dft", "known_error": "In our tests on 74 crystals, 83 quadrupole couplings of various elements lay typically 10% from the measured ones, and within 25% four times in five, though small ones can be far off."}, "notes": ["The gradients are for atoms at rest. Vzz is the tensor's principal value of largest size. A coupling is the size of eQVzz/h, for the isotope's tabulated quadrupole moment Q (Stone, IAEA, INDC(NDS)-0833, 2021). A site's number counts its element's sites in the structure's order.", "Spin–orbit coupling is left out, which can move the gradients at and beside Sn. In our tests it moved some heavy elements' by next to nothing, and Bi's in Bi₂Se₃ by over half.", "The remaining notes are on the crystal's structure and ground state.", "The gap in r²SCAN is typically 20 to 30% too narrow, by our tests."], "structure": {"cell": {"a": 13.192, "b": 6.553, "c": 10.789}, "sites": [["K", "4a", 0.1099, 0.1955, 0], ["K", "4a", 0.1271, 0.7757, 0.2575], ["Sn", "4a", 0.1271, 0.4978, 0.5536], ["Sn", "4a", 0.2482, 0.7548, 0.8029], ["P", "4a", 0.0009, 0.6575, 0.8035], ["P", "4a", 0.1762, 0.0012, 0.5508], ["O", "4a", 0.0133, 0.4884, 0.4151], ["O", "4a", 0.0135, 0.5212, 0.6868], ["O", "4a", 0.0923, 0.206, 0.2823], ["O", "4a", 0.0924, 0.7971, 0.8254], ["O", "4a", 0.1059, 0.8164, 0.529], ["O", "4a", 0.1073, 0.1859, 0.5739], ["O", "4a", 0.2282, 0.4847, 0.4168], ["O", "4a", 0.2357, 0.5352, 0.6781], ["O", "4a", 0.245, 0.0276, 0.4364], ["O", "4a", 0.2495, 0.9685, 0.6598]], "relaxed_in": "r²SCAN", "starting_structure": "a calculated one from the Materials Project"}, "values": {"sites": {"K1": {"Vzz_1e21_V_per_m2": -2.8, "asymmetry": 0.02, "Vzz_axis": "at 13° to its shortest bond (to O)", "isotope": "39K", "quadrupole_coupling_size_MHz": 4.08, "highest_NQR_line_MHz": 2.04}, "K2": {"Vzz_1e21_V_per_m2": -2.34, "asymmetry": 0.43, "Vzz_axis": "at 18° to its shortest bond (to O)", "isotope": "39K", "quadrupole_coupling_size_MHz": 3.42, "highest_NQR_line_MHz": 1.76}, "Sn1": {"Vzz_1e21_V_per_m2": 10.9, "asymmetry": 0.77}, "Sn2": {"Vzz_1e21_V_per_m2": -21.4, "asymmetry": 0.25}, "P1": {"Vzz_1e21_V_per_m2": -1.08, "asymmetry": 0.6}, "P2": {"Vzz_1e21_V_per_m2": -0.6, "asymmetry": 0.52}, "O1": {"Vzz_1e21_V_per_m2": 10.6, "asymmetry": 0.4, "isotope": "17O", "quadrupole_coupling_size_MHz": 6.56, "highest_NQR_line_MHz": 1.91}, "O2": {"Vzz_1e21_V_per_m2": 10.9, "asymmetry": 0.4, "isotope": "17O", "quadrupole_coupling_size_MHz": 6.72, "highest_NQR_line_MHz": 1.96}, "O3": {"Vzz_1e21_V_per_m2": 9.84, "asymmetry": 0.4, "isotope": "17O", "quadrupole_coupling_size_MHz": 6.09, "highest_NQR_line_MHz": 1.77}, "O4": {"Vzz_1e21_V_per_m2": 10.1, "asymmetry": 0.46, "isotope": "17O", "quadrupole_coupling_size_MHz": 6.24, "highest_NQR_line_MHz": 1.8}, "O5": {"Vzz_1e21_V_per_m2": 10.1, "asymmetry": 0.4, "isotope": "17O", "quadrupole_coupling_size_MHz": 6.26, "highest_NQR_line_MHz": 1.82}, "O6": {"Vzz_1e21_V_per_m2": 10.4, "asymmetry": 0.44, "isotope": "17O", "quadrupole_coupling_size_MHz": 6.45, "highest_NQR_line_MHz": 1.87}, "O7": {"Vzz_1e21_V_per_m2": 9.6, "asymmetry": 0.73, "isotope": "17O", "quadrupole_coupling_size_MHz": 5.94, "highest_NQR_line_MHz": 1.64}, "O8": {"Vzz_1e21_V_per_m2": 9.72, "asymmetry": 0.68, "isotope": "17O", "quadrupole_coupling_size_MHz": 6.02, "highest_NQR_line_MHz": 1.68}, "O9": {"Vzz_1e21_V_per_m2": 9.92, "asymmetry": 0.47, "isotope": "17O", "quadrupole_coupling_size_MHz": 6.14, "highest_NQR_line_MHz": 1.77}, "O10": {"Vzz_1e21_V_per_m2": 9.87, "asymmetry": 0.42, "isotope": "17O", "quadrupole_coupling_size_MHz": 6.11, "highest_NQR_line_MHz": 1.77}}}, "ground_state": {"method": "r²SCAN", "program": "dft", "energy_above_hull_meV_per_atom": 0, "magnetic_order": "none"}, "run_times": {"this_property": ["r²SCAN single point with electric field gradients (64 atoms, 54 k-points): 48 s on 16 vCPUs (AMD EPYC)."]}}